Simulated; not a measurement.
{"formula": "BaIn2Se4", "space_group": "Fddd", "property": "point defect", "of": {"defect": "Ba on In's site", "site": ["In", "32h", 0.0868, 0.3043, 0.2498]}, "method": {"name": "r²SCAN+rVV10 supercell at one k-point, searched from several starting structures in PBEsol, corrected for its size, and set against HSE06's band edges", "program": "VASP 6.6.1, with our DFT code for the band edges and the permittivity, and pydefect 0.10.1 for the correction", "known_error": "This sort of defect wasn't checked systematically, but donors' levels deeper than 0.1 eV were 0.4 eV from measured ones on average, and anion vacancies' 0.6 eV, and localised holes were up to 0.8 eV too deep; formation energies were 0.5 eV off for Schottky and Frenkel pairs, nearly all in halides, and a like calculation of neutral oxygen vacancies was 0.8 eV off."}, "notes": ["Charges from +3 to −1 were calculated, in a supercell of 56 atoms whose images lie 13.2 Å apart. There, at one mean-value k-point, away from Γ, VASP relaxed 16 defect structures with PBEsol, and then, with r²SCAN+rVV10, the best at each charge that the defect held. A relaxation stops, often at its first step in the second functional, once it is predicted to gain under 4 meV more in the first or 8 meV in the second, and that gain is counted. One that runs out of steps may have up to 50 meV left. The size correction (after Kumagai and Oba) uses a static permittivity of 8.0 to 10.6 by axis. Of two sites it is on the one that is lowest at a charge of −1, by 0.21 eV in PBEsol. Its other charges were started only there, and on another site its levels may differ.", "The remaining notes are on the crystal's structure and ground state.", "The gap in r²SCAN+rVV10 is typically 20 to 30% too narrow, by our tests."], "caution": "Some of these results are doubtful; see the notes after them.", "values": {"host_band_gap_eV": 2.67, "stable_charges": [0, -1], "further_charges_may_be_stable": true, "transition_levels": [{"charges": "0/-1", "above_valence_band_eV": 1.03, "below_conduction_band_eV": 1.64, "kind": "hole localised at the defect"}], "formation_energy_with_fermi_level_at_valence_band_top_eV": {"0": 2.1, "-1": 3.13}, "formation_energy_with_fermi_level_in_mid_gap_eV": 1.79, "growth_for_these_energies": {"favours_the_defect": "most", "chemical_potentials_from_elements_at_0_K_eV": {"Ba": -4.82, "In": -1.81}, "in_equilibrium_with": ["solid Ba₂In₂Se₅ from the Materials Project", "solid BaSe₃ from the Materials Project"]}, "opposite_growth": {"chemical_potentials_from_elements_at_0_K_eV": {"Ba": -4.64, "In": -0.56}, "in_equilibrium_with": ["solid In₂Se₃ (structure by analogy)", "solid InSe from the Materials Project"], "adds_to_formation_energy_eV": 1.07}, "unpaired_electrons": {"0": 1, "-1": 0}, "capture_of_a_carrier": {"charge_before": 0, "captures": "electron", "zero_phonon_line_eV": 1.64, "relaxation_energy_eV": 0.52, "mean_phonon_energy_meV": 18, "huang_rhys_factor": 28.2, "classical_barrier_to_nonradiative_capture_eV": 0.6, "emission_peak_if_radiative_eV": 1.12, "emission_width_at_300_K_eV": 0.39}}, "structure": {"origin_choice": 2, "cell": {"a": 13.639, "b": 22.529, "c": 22.768}, "sites": [["Ba", "8a", 0.125, 0.125, 0.125], ["Ba", "8b", 0.125, 0.125, 0.625], ["Ba", "16g", 0.125, 0.125, 0.3726], ["In", "32h", 0.0868, 0.3043, 0.2498], ["In", "32h", 0.1245, 0.2613, 0.7507], ["Se", "32h", 0.001, 0.25, 0.3372], ["Se", "32h", 0.0014, 0.2504, 0.6633], ["Se", "32h", 0.0043, 0.0927, 0.2488], ["Se", "32h", 0.0166, 0.0853, 0.7512]], "relaxed_in": "r²SCAN+rVV10", "starting_structure": "a calculated one from the Materials Project"}, "ground_state": {"method": "r²SCAN+rVV10", "program": "our DFT code", "energy_above_hull_meV_per_atom": 0, "magnetic_order": "none"}, "notes_on_the_results": {"notes": ["Aligned by the mean electrostatic potential, HSE06's valence-band top lies 0.27 eV below r²SCAN+rVV10's, and its conduction-band bottom 0.19 eV above r²SCAN+rVV10's, whose gap is 2.21 eV with the supercell's settings. Unless it is said below, a deep level stays put while those edges move, so its depth changes by that edge's shift.", "At the level (0/−1) the hole is localised on a pair of Se that were 3.13 Å apart. Its energy is taken from the orbital that it empties, in the distorted cell with that orbital filled, since r²SCAN would spread it out, and moves with the valence-band top from r²SCAN to HSE06. It isn't known whether the defect can turn positive, since no starting structure put a second hole into the first one's distortion.", "At a charge of −1, it has 5 Se at 2.98 to 3.43 Å and 1 In at 3.47 Å, where In had 4 Se at 2.55 to 2.63 Å and 1 In at 3.40 Å, and lies 0.5 Å off the site. At a charge of 0 the defect has the localised hole. It is shared by two Se, which close from 3.13 to 2.83 Å and hold 39% and 21% of its orbital.", "At a charge of 0 the defect can capture an electron from the conduction-band bottom, which frees 1.64 eV. The atoms then move, by 6.2 amu^½ Å in mass-weighted distance, and give 0.52 eV to phonons, so the emission peaks at 1.12 eV. Of that relaxation, 0.10 eV is the correction for the cell's size, mostly for the ions' polarisation beyond it. The motion and its forces are only those within the cell. By the forces that set off that motion, the phonons' mean energy is 18 meV, and so the Huang–Rhys factor is 28. That makes the band 0.23 eV wide at half its height in the cold, and 0.39 eV at 300 K. The two states' parabolas cross 0.60 eV up, which is the classical barrier to capture without light. Any error in HSE06's gap passes into these energies. Stiff modes rule the phonons' mean energy, so the Huang–Rhys factor is a lower bound. In our tests in GaN, this method's emission peaks were 0.15 to 0.9 eV too low.", "At a charge of +1, r²SCAN+rVV10's own state would be stable. It is left out, since this method can't put a further hole's energy on the same footing as the trapped first one's, so the defect may well turn positive.", "These further numbers aren't settled. States at a charge of +2 and +1 aren't counted, since this method can't put a further, loosely held hole on the same footing as the trapped first one. If they are counted, then by r²SCAN+rVV10's own states, at +3, +2, +1, 0 and −1, without the trapped one, (+2/+1) lies 0.25 eV above the valence-band top, and (+1/0) lies 0.55 eV above the valence-band top.", "Only the nearest neighbours are listed, so longer bonds may be left out. HSE06 often makes so wide a gap too narrow, by a few tenths of an eV or, in the widest, by over 2 eV, so levels may lie further from one edge or both than is given, and one just inside the true gap may be missed. The edges' error also passes into the formation energies of charged states, and of those with a shallow or localised carrier."]}, "run_times": {"this_property": ["Our DFT code, r²SCAN single point, 2 runs (56 atoms): 13 s (9 k-points) and 30 s (3×3×3 k-mesh) on 16 vCPUs (AMD EPYC).", "Our DFT code, r²SCAN single point with band energies, 3 runs (56 atoms): from 22 s (9 k-points, bands at 4 k-points) to 35 s (3×3×3 k-mesh, bands at 4 k-points) on 16 vCPUs (AMD EPYC), summing to 90 s.", "Our DFT code, HSE06 single point (56 atoms, 3 k-points): 6.6 min on 32 vCPUs (AMD EPYC).", "Our DFT code, r²SCAN DFPT Γ-point phonons, permittivity and Born charges with their ground state (56 atoms, 2×2×2 k-mesh, further k-points of its own for the field's response): 9.4 min on 16 vCPUs (AMD EPYC).", "pydefect, finite-size charge corrections, 25 runs: 2 to 3 s each on 4 vCPUs (AMD EPYC), summing to 54 s.", "Its runs, timed or not, include those on the perfect crystal, and any on an element, but not those behind its hull of competing phases."]}}